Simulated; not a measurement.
{"formula": "Mg3IrPd2", "space_group": "Cmmm", "property": "optical response and colour of a metal", "method": {"name": "r²SCAN", "program": "dft", "known_error": "In our tests on 21 metals, its reflectance near 633 nm missed the measured one by 4 percentage points in the median, but by 19 to 28 in copper, TiN and AuAl₂, and in an earlier test by 38 in VN."}, "notes": ["The spectrum is that of independent particles, without local fields or spin–orbit coupling. The free electrons' damping isn't calculated, but taken as 0.1 eV. The transitions between bands are smeared by 0.1 eV, and their lifetimes, which would smooth peaks and dips, are left out.", "A reflectance is a flat surface's at normal incidence, and the colour is that of its mirror reflection in daylight. They and ε are means over polarisations. The film is free-standing and has that mean ε, and the sunlight is AM1.5G. The sphere is far smaller than the wavelength, and a value for a range is a mean over photon energy.", "The lowest plasmon is taken as the first energy at which ε₁ rises through zero with an ε₂ under 2, or under 5 if that zero is sharp. The strongest peak of energy loss can lie far higher. Over 8 eV ε₁ often grazes zero, so the plasmon can be many eV wide, and another zero could have counted. Its energy hasn't been tested against measurement."], "structure": {"cell": {"a": 4.428, "b": 13.285, "c": 6.229}, "sites": [["Mg", "4k", 0, 0, 0.2435], ["Mg", "8n", 0, 0.3316, 0.2432], ["Ir", "4i", 0, 0.1659, 0], ["Pd", "2b", 0.5, 0, 0], ["Pd", "2c", 0.5, 0, 0.5], ["Pd", "4j", 0, 0.1649, 0.5]], "relaxed_in": "r²SCAN", "starting_structure": "a calculated one from the Alexandria database"}, "values": {"unscreened_plasma_energy_of_free_electrons_eV": 5.48, "least_unscreened_plasma_energy_over_polarisations_eV": 5.24, "polarisation_of_plasmon_and_onset": "none, as they are those of the mean ε", "lowest_plasmon_eV": 15.23, "interband_onset_eV": null, "reflectance_percent": {"450 nm": 56, "550 nm": 61, "633 nm": 64, "650 nm": 64}, "permittivity_at_633_nm": {"ε1": -9.2, "ε2": 17}, "interband_ε2": {"0.5 eV": 41, "0.75 eV": 37, "1 eV": 34, "1.25 eV": 27, "1.5 eV": 22, "2 eV": 16, "3 eV": 8.7, "5 eV": 4.9}, "plasmonic_quality_−ε1/ε2_at_633_nm": 0.53, "colour_CIELAB": {"L*": 82, "a*": 1, "b*": 5, "C*": 5}, "sunlight_absorbed_by_an_opaque_piece_percent": 34, "daylight_through_a_10_nm_film_percent": 28, "width_of_hyperbolic_range_eV": 0.0, "absorption_of_a_small_sphere_in_water_um2_per_um3": {"400 to 700 nm": 21, "700 to 1350 nm": 5.0}, "mean_interband_ε2_from_800_to_2500_nm": 32}, "ground_state": {"method": "r²SCAN", "program": "dft", "energy_above_hull_meV_per_atom": 2, "magnetic_order": "none"}, "notes_on_the_results": {"notes": ["The free electrons' plasma energy is 5.48 eV (5.7 along a, 5.5 along b and 5.2 along c). The mean ε₁ first rises through zero at 6.70 eV, but with an ε₂ of 2.3 that is too damped to count as a plasmon. With such a loss a zero counts only if its width is under a fifth of its energy, and this one's width is 3.22 eV. The lowest zero that is sharp, or has little loss, is the plasmon at 15.23 eV.", "The mean ε₂ of the transitions between bands is already over 1 at 0.3 eV, the lowest energy that is looked at, so no onset is given. A clear window, in which it stays under 1 just above the plasmon, is looked for only where the plasmon lies under 5 eV.", "At 633 nm, depending on the polarisation, it reflects 66% along a, 66% along b and 61% along c, a contrast of 4 points by the unrounded values.", "The absorption of a small sphere of it in water has no strong, clear peak between 0.5 and 5 eV, but rises to 97 μm² per μm³ by 5 eV. The sphere's plasmon needs ε₁ near −3.5 and a small ε₂.", "From 6.59 eV to 6.79 eV, ε₁ is negative for one polarisation and positive for another. But to count as hyperbolic it has to be larger in size than ε₂ in both, and no such range is 0.05 eV wide. Within that stretch it comes nearest at 6.71 eV, where ε is 0.03 + 2.3i along a, 0.19 + 2.4i along b and −0.17 + 2.3i along c."]}, "run_times": {"this_property": ["r²SCAN single point with independent-particle optics (12 atoms, 320 k-points, 80-point k-mesh for the optics, 171 bands, k·p interpolation between the k-points): 2.8 min on 4 vCPUs (Intel Xeon)."]}}